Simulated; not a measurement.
{"material": "amorphous Ti₆₉Bi₃₁ oxide", "nominal_atomic_percent": {"Bi": 10.9, "O": 64.85, "Ti": 24.25}, "how_its_cells_were_made": "The learned potential PET-MAD-S 1.6 cooled 6 melts of about 99 atoms (starting temperature 3400 to 3900 K) at 75 to 87 K/ps, with its pressure corrected to DFT's, to 45% of their starting temperature, and then to 300 K in a few ps. VASP, in r²SCAN+rVV10 without spin, then relaxed each glass's atoms and volume at 0 K. Springs kept the hot anions from pairing. So fast a quench leaves more disorder than a real glass has, and the composition may really crystallise or unmix.", "cell": "Number 5 of 6. One cell's values scatter about the glass's.", "atoms_in_the_cell": {"Bi": 10, "O": 63, "Ti": 24}, "structure": {"method": "A learned potential's quench, last relaxed in r²SCAN+rVV10 by our DFT code.", "cubic_cell_side_angstrom": 10.679, "positions_angstrom": {"Bi": [[5.63, 4.87, 7.99], [3.81, 7.83, 9.15], [8.37, 5.85, 6.08], [1.31, 3.87, 9.29], [5.85, 9.93, 0.77], [2.12, 5.31, 5.89], [2.19, 5.38, 1.76], [4.92, 3.31, 0.71], [0.68, 9.23, 6.93], [2.34, 9.29, 1.16]], "O": [[7.98, 9.03, 8.17], [10.33, 9.2, 3.15], [0.51, 7.62, 5.43], [0.07, 9.03, 0.34], [7.68, 4.17, 7.53], [6.29, 3.12, 9.38], [6.64, 1.69, 4.81], [0.66, 3.46, 5.49], [8.73, 1.52, 10.22], [6.31, 0.27, 9.64], [9.06, 7.04, 10.23], [1.97, 7.77, 2.99], [2.93, 9.57, 5.52], [4.83, 8.17, 7.18], [9.74, 4.32, 1.95], [9.69, 2.24, 3.16], [3.88, 4.22, 5.21], [9.75, 7.08, 2.02], [5.29, 2.73, 6.93], [2.36, 9.35, 8.36], [7.47, 2.55, 2.07], [0.33, 7.48, 8.23], [0.72, 0.59, 4.96], [4.4, 0.26, 7.56], [8.95, 2.31, 5.53], [10.11, 10.45, 9.06], [4.18, 7.81, 1.62], [1.57, 3.43, 2.76], [6.01, 7.92, 10.56], [3.67, 6.66, 4.67], [2.53, 5.08, 8.0], [8.57, 10.55, 4.38], [8.06, 9.48, 0.01], [8.72, 4.52, 4.34], [7.51, 1.38, 7.86], [0.37, 5.46, 10.46], [8.68, 4.01, 10.42], [3.95, 1.9, 9.41], [2.68, 3.71, 0.35], [1.77, 0.61, 10.44], [6.99, 6.49, 8.4], [8.22, 7.7, 4.9], [4.92, 5.45, 10.47], [6.7, 10.07, 6.07], [7.55, 8.97, 2.49], [9.6, 0.34, 6.8], [3.52, 9.88, 3.01], [3.98, 9.71, 10.25], [2.09, 7.38, 10.58], [7.26, 5.8, 1.28], [6.05, 3.82, 3.94], [9.98, 2.89, 8.01], [1.37, 0.63, 2.6], [4.32, 5.03, 2.26], [3.72, 1.65, 1.65], [5.36, 8.99, 4.45], [3.74, 1.43, 4.77], [6.27, 5.72, 5.79], [5.75, 6.86, 3.22], [0.23, 2.28, 0.58], [0.59, 5.58, 3.75], [9.54, 0.25, 1.62], [1.56, 1.29, 7.63]], "Ti": [[7.29, 9.05, 4.36], [7.75, 2.9, 3.9], [10.55, 0.42, 10.65], [7.99, 0.76, 6.01], [2.76, 0.49, 8.75], [10.6, 1.94, 6.56], [2.0, 2.05, 1.53], [2.56, 0.19, 4.26], [0.32, 7.49, 3.65], [0.33, 7.34, 9.97], [8.21, 10.62, 9.03], [5.18, 5.5, 4.29], [4.05, 8.05, 3.5], [10.6, 3.88, 3.79], [9.01, 5.62, 0.9], [5.49, 1.53, 8.46], [7.57, 7.79, 9.43], [4.8, 9.59, 6.24], [9.08, 2.63, 1.14], [10.21, 0.39, 3.5], [8.24, 3.05, 8.86], [4.99, 2.66, 5.16], [9.16, 8.9, 1.56], [5.5, 6.43, 1.23]]}}, "density": {"method": "The volume that VASP's r²SCAN+rVV10 gave after the learned potential's quench.", "known_error": "It was 4% from the measured density (root mean square) in 45 oxide glasses and dense films.", "g_per_cm3": 5.79}, "thermal_conductivity": {"method": "Calculated by the harmonic theory of Allen and Feldman, in r²SCAN+rVV10 without spin, by our plane-wave PAW DFT code. That relaxed the cell's atoms again at its volume, to 0.003 eV/Å, and found its force constants by perturbation theory, at 500 eV and Γ. They were interpolated to 4×4×4 wavevectors, with the long-ranged forces of the Born charges. A mode's diffusivity sums its couplings to the others by the heat flux, and we gave that sum's delta function a Gaussian's standard deviation of 1.2 meV, which is four spacings of the lower half of the modes. The modes have Bose–Einstein statistics, and the structure is frozen at every temperature. Anharmonicity, the long free paths of sound waves, any electrons' heat and a film's interfaces are left out.", "known_error": "It usually reads low, and it failed its check on films. For about 55 bulk oxide glasses at room temperature, it gave a median 0.8 of the measured value, and 0.65 to 1.1 for eight in ten. About a quarter of those were measured as diffusivities, which we multiplied by our own heat capacities. For 19 oxide and nitride films the median was 0.8 too, but that range was 0.5 to 1.6, and it predicted the changes between one laboratory's films no better than assuming none. In–Zn and In–Ga–Zn oxides read 0.45 to 0.75, and no oxide of Hf or Zr could be checked. Other temperatures are nearly unchecked, and the cold values can be much lower still, as Si₃N₄'s was at 100 K.", "at_300_k_w_per_m_k": 0.955, "along_x_y_and_z_at_300_k_w_per_m_k": [0.98, 0.956, 0.93], "by_temperature_w_per_m_k": {"100 K": 0.421, "150 K": 0.624, "200 K": 0.774, "250 K": 0.88, "300 K": 0.955, "400 K": 1.05, "500 K": 1.1, "600 K": 1.13}}, "dielectric_response": {"method": "Perturbation theory in r²SCAN+rVV10 by our DFT code, on a shifted 2×2×2 mesh, with the ions' part from the harmonic modes at Γ. One soft mode can dominate that part in a cell.", "known_error": "These weren't themselves checked against measurements. In 356 oxide cells both constants were a median 2% above those of a method in VASP, whose static constant erred by about 25% against measured oxides. That one was 1.6 to 1.8 times too high for five of nine films with much La or Zr, and only 0.4 to 0.6 of the four highest measured constants, those of Nb₂O₅, SrTa₂O₆, LaLuO₃ and a bismuth borate.", "electronic_dielectric_constant": 5.74, "static_dielectric_constant": 39.3, "mean_born_charges_e": {"Bi": 4.61, "O": -2.75, "Ti": 5.3}}, "run_times": ["r²SCAN+rVV10 relaxation, perturbation theory with a field and Allen–Feldman sums in our DFT code (97 atoms): 568 s on 16 vCPUs (AMD EPYC)."]}